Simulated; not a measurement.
{"series": "Ions by the loss of F from TiHₙF, in the gas", "what_changes": "the number of H ligands, n", "about": "These values are gathered from the members' own records, and the series may have further members that aren't given here. A pair of members is compared in the methods that have both. The methods disagree on it if two put it in opposite orders, each by more than any stated margin, and it's otherwise too close to tell if one is within that margin. Signs are counted likewise. A percentage is null where the mean size is within the margin. Agreement between methods doesn't show that they're right.", "quantities": [{"quantity": "the threshold at 0 K of dissociative attachment, with the electron on what is lost, in eV", "methods_and_checks": ["A threshold is the least energy that an electron has to bring for the parts at rest, with no barrier or resonance calculated, and a negative one means that the step gives out energy. Single points in PySCF, in a triple-zeta basis with diffuse functions (quadruple zeta for CCSD(T)), on ωB97X-D3(BJ) structures, with a shared spin–orbit shift and, unless the value is vertical, zero-point energy. A member may never have been made. Each ion has the lowest form that any start reached. Other isomers weren't searched for, and may lie lower. Thresholds of attachment aren't checked against measurements."], "members": [{"member": "e⁻ + TiF → Ti + F⁻", "note": "The methods disagree on the spin of Ti: the quintet is lower in r²SCAN-D4, by up to 0.37 eV. The relaxed Ti is taken as the triplet in every method.", "ωB97M-V": 2.41, "PBE0-D3(BJ)": 2.83, "r²SCAN-D4": 3.28, "B2GP-PLYP-D3(BJ)": 2.35, "CCSD(T)": 2.36}, {"member": "e⁻ + TiHF → TiH + F⁻", "ωB97M-V": 2.99, "PBE0-D3(BJ)": 2.94, "r²SCAN-D4": 3.04, "B2GP-PLYP-D3(BJ)": 3.0, "CCSD(T)": 3.14}, {"member": "e⁻ + TiH2F → TiH2 + F⁻", "note": "In ωB97M-V, TiH2F slid away from the electronic state that it started in.", "ωB97M-V": 2.92, "PBE0-D3(BJ)": 2.94, "r²SCAN-D4": 3.09, "B2GP-PLYP-D3(BJ)": 2.96, "CCSD(T)": 3.15}], "agreement": {"margin": 0.05, "all methods": {"on_each_member's_sign": {"agree": 3, "disagree": 0}, "on_each_pair's_order": {"agree": 0, "disagree": 2, "too_close_to_tell": 1}}, "PBE0-D3(BJ) against ωB97M-V": {"on_each_member's_sign": {"agree": 3, "disagree": 0}, "on_each_pair's_order": {"agree": 2, "disagree": 0, "too_close_to_tell": 1}, "mean_difference": 0.13, "mean_absolute_difference_as_percent_of_the_mean_size": 5.9, "mean_absolute_difference_in_changes_between_members_as_percent_of_their_mean_size": 81.0}, "r²SCAN-D4 against ωB97M-V": {"on_each_member's_sign": {"agree": 3, "disagree": 0}, "on_each_pair's_order": {"agree": 0, "disagree": 2, "too_close_to_tell": 1}, "mean_difference": 0.363, "mean_absolute_difference_as_percent_of_the_mean_size": 13.1, "mean_absolute_difference_in_changes_between_members_as_percent_of_their_mean_size": 141.4}, "B2GP-PLYP-D3(BJ) against ωB97M-V": {"on_each_member's_sign": {"agree": 3, "disagree": 0}, "on_each_pair's_order": {"agree": 2, "disagree": 0, "too_close_to_tell": 1}, "mean_difference": -0.00333, "mean_absolute_difference_as_percent_of_the_mean_size": 1.3, "mean_absolute_difference_in_changes_between_members_as_percent_of_their_mean_size": 17.2}, "CCSD(T) against ωB97M-V": {"on_each_member's_sign": {"agree": 3, "disagree": 0}, "on_each_pair's_order": {"agree": 2, "disagree": 0, "too_close_to_tell": 1}, "mean_difference": 0.11, "mean_absolute_difference_as_percent_of_the_mean_size": 5.2, "mean_absolute_difference_in_changes_between_members_as_percent_of_their_mean_size": 48.3}}}, {"quantity": "the threshold at 0 K of dissociative ionisation, in eV", "methods_and_checks": ["A threshold is the least energy that an electron has to bring for the parts at rest, with no barrier or resonance calculated, and a negative one means that the step gives out energy. Single points in PySCF, in a triple-zeta basis with diffuse functions (quadruple zeta for CCSD(T)), on ωB97X-D3(BJ) structures, with a shared spin–orbit shift and, unless the value is vertical, zero-point energy. A member may never have been made. Each ion has the lowest form that any start reached. Other isomers weren't searched for, and may lie lower. The check that follows covers only the members that are marked as within it. On 16 measured thresholds of dissociative ionisation (of halomethanes, three hydrides and three carbonyls), ωB97M-V is off by a mean of 0.25 eV (2.1%), which passes the limit of 3% that was set beforehand, as do its trends."], "members": [{"member": "e⁻ + TiF → Ti⁺ + F + 2 e⁻", "note": "ωB97M-V is 0.44 eV from CCSD(T) for this value, so the main value is unsure.", "ωB97M-V": 12.34, "PBE0-D3(BJ)": 12.47, "r²SCAN-D4": 12.68, "B2GP-PLYP-D3(BJ)": 12.52, "CCSD(T)": 12.78}, {"member": "e⁻ + TiHF → TiH⁺ + F + 2 e⁻", "ωB97M-V": 12.82, "PBE0-D3(BJ)": 12.86, "r²SCAN-D4": 13.17, "B2GP-PLYP-D3(BJ)": 12.88, "CCSD(T)": 13.05}, {"member": "e⁻ + TiH2F → TiH2⁺ (rearranged) + F + 2 e⁻", "note": "TiH2⁺ has 1 new H–H contact at a bonding distance (0.77 Å). So this value isn't comparable with an intact ion's. ωB97M-V is 0.45 eV from CCSD(T) for this value, so the main value is unsure. In ωB97M-V, TiH2F slid away from the electronic state that it started in.", "ωB97M-V": 13.15, "PBE0-D3(BJ)": 13.02, "r²SCAN-D4": 13.28, "B2GP-PLYP-D3(BJ)": 13.14, "CCSD(T)": 13.6}], "agreement": {"margin": 0.05, "all methods": {"on_each_member's_sign": {"agree": 3, "disagree": 0}, "on_each_pair's_order": {"agree": 3, "disagree": 0}}, "PBE0-D3(BJ) against ωB97M-V": {"on_each_member's_sign": {"agree": 3, "disagree": 0}, "on_each_pair's_order": {"agree": 3, "disagree": 0}, "mean_difference": 0.0133, "mean_absolute_difference_as_percent_of_the_mean_size": 0.8, "mean_absolute_difference_in_changes_between_members_as_percent_of_their_mean_size": 32.1}, "r²SCAN-D4 against ωB97M-V": {"on_each_member's_sign": {"agree": 3, "disagree": 0}, "on_each_pair's_order": {"agree": 3, "disagree": 0}, "mean_difference": 0.273, "mean_absolute_difference_as_percent_of_the_mean_size": 2.1, "mean_absolute_difference_in_changes_between_members_as_percent_of_their_mean_size": 27.2}, "B2GP-PLYP-D3(BJ) against ωB97M-V": {"on_each_member's_sign": {"agree": 3, "disagree": 0}, "on_each_pair's_order": {"agree": 3, "disagree": 0}, "mean_difference": 0.0767, "mean_absolute_difference_as_percent_of_the_mean_size": 0.7, "mean_absolute_difference_in_changes_between_members_as_percent_of_their_mean_size": 23.5}, "CCSD(T) against ωB97M-V": {"on_each_member's_sign": {"agree": 3, "disagree": 0}, "on_each_pair's_order": {"agree": 3, "disagree": 0}, "mean_difference": 0.373, "mean_absolute_difference_as_percent_of_the_mean_size": 2.9, "mean_absolute_difference_in_changes_between_members_as_percent_of_their_mean_size": 27.2}}}, {"quantity": "the threshold at 0 K of dissociative attachment, with the electron on what remains, in eV", "methods_and_checks": ["A threshold is the least energy that an electron has to bring for the parts at rest, with no barrier or resonance calculated, and a negative one means that the step gives out energy. Single points in PySCF, in a triple-zeta basis with diffuse functions (quadruple zeta for CCSD(T)), on ωB97X-D3(BJ) structures, with a shared spin–orbit shift and, unless the value is vertical, zero-point energy. A member may never have been made. Each ion has the lowest form that any start reached. Other isomers weren't searched for, and may lie lower. Thresholds of attachment aren't checked against measurements."], "members": [{"member": "e⁻ + TiF → Ti⁻ + F", "ωB97M-V": 5.68, "PBE0-D3(BJ)": 5.67, "r²SCAN-D4": 5.74, "B2GP-PLYP-D3(BJ)": 5.82, "CCSD(T)": 5.8}, {"member": "e⁻ + TiHF → TiH⁻ + F", "ωB97M-V": 5.65, "PBE0-D3(BJ)": 5.6, "r²SCAN-D4": 5.78, "B2GP-PLYP-D3(BJ)": 5.72, "CCSD(T)": 5.66}, {"member": "e⁻ + TiH2F → TiH2⁻ + F", "note": "In ωB97M-V, TiH2F slid away from the electronic state that it started in. The doublet of TiH2⁻ lies too close to its quartet to be sure of its spin.", "ωB97M-V": 5.71, "PBE0-D3(BJ)": 5.51, "r²SCAN-D4": 5.7, "B2GP-PLYP-D3(BJ)": 5.81, "CCSD(T)": 5.9}], "agreement": {"margin": 0.05, "all methods": {"on_each_member's_sign": {"agree": 3, "disagree": 0}, "on_each_pair's_order": {"agree": 0, "disagree": 2, "too_close_to_tell": 1}}, "PBE0-D3(BJ) against ωB97M-V": {"on_each_member's_sign": {"agree": 3, "disagree": 0}, "on_each_pair's_order": {"agree": 0, "disagree": 1, "too_close_to_tell": 2}, "mean_difference": -0.0867, "mean_absolute_difference_as_percent_of_the_mean_size": 1.5, "mean_absolute_difference_in_changes_between_members_as_percent_of_their_mean_size": null}, "r²SCAN-D4 against ωB97M-V": {"on_each_member's_sign": {"agree": 3, "disagree": 0}, "on_each_pair's_order": {"agree": 0, "disagree": 1, "too_close_to_tell": 2}, "mean_difference": 0.06, "mean_absolute_difference_as_percent_of_the_mean_size": 1.2, "mean_absolute_difference_in_changes_between_members_as_percent_of_their_mean_size": null}, "B2GP-PLYP-D3(BJ) against ωB97M-V": {"on_each_member's_sign": {"agree": 3, "disagree": 0}, "on_each_pair's_order": {"agree": 1, "disagree": 0, "too_close_to_tell": 2}, "mean_difference": 0.103, "mean_absolute_difference_as_percent_of_the_mean_size": 1.8, "mean_absolute_difference_in_changes_between_members_as_percent_of_their_mean_size": null}, "CCSD(T) against ωB97M-V": {"on_each_member's_sign": {"agree": 3, "disagree": 0}, "on_each_pair's_order": {"agree": 1, "disagree": 0, "too_close_to_tell": 2}, "mean_difference": 0.107, "mean_absolute_difference_as_percent_of_the_mean_size": 1.9, "mean_absolute_difference_in_changes_between_members_as_percent_of_their_mean_size": null}}}]}